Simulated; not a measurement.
{"material": "amorphous SiO₂/largely crystalline HfO₂ with an oxide layer of 50% Eu and 50% La", "family": "dipole layers between amorphous silica and largely crystalline hafnia", "design": {"dopant": "La", "codopant": "Eu", "share": 50}, "added_cations_1e14_per_cm2": {"Eu": 3.63, "La": 3.63}, "method": "Learned potentials made this structure. NEP89 quenched the two films, and PET-MAD relaxed them, and then, with every mass set to 25 u, melted the middle of the stack at 5000 K, held it at 3200 K for 4.5 ps, cooled it to 1400 K in 9 ps and then to 100 K, and relaxed it. r²SCAN in VASP at 420 eV (PAW, Γ point, dipole correction) then relaxed it for up to 12 steps, towards 0.12 eV/Å. Atoms tagged 0 stayed where the potentials put them, and those tagged 2 moved as one body. A threshold shift is the vacuum step of a blank, which is the same stack with a layer of HfO₂, less this stack's. The learned potential is poor for open 4f shells, so it melted Y in place of Eu, and only the DFT relaxation tells the two apart. There Eu is trivalent, with its 4f electrons held in the core, so their levels are left out of the gap. Our DFT code has no PAW file of Eu, Gd or Yb with 4f in the core, so VASP calculated these cells. The undoped ones are our DFT code's.", "check_against_measurements": "This method missed its check: for six elements, differences between mean shifts were 0.32 V off, where 0.25 was allowed and predicting no change gives 0.44. That supports a large change's direction, and not its size. The other quantities are unchecked. No measured shift was compared for Eu.", "limits": "There is no silicon channel, gate metal or fixed charge, and the layer was put at the interface by hand. The potentials have no explicit long-range electrostatics. PET-MAD's energies favour large dipoles more than r²SCAN's do, so it probably exaggerates differences between layers. The slab's free faces can set its gap. The melt's height is fixed by an assumed volume for each oxide, which the added thickness mostly repeats.", "note": "This is one small glass. Its step scatters from glass to glass by 0.6 to 1.2 V, depending on the layer, so only the mean of many is a prediction. A state's shares are of its weight inside VASP's PAW spheres, and another division would give other shares.", "zero_of_the_shifts": "The blank only adds HfO₂ to HfO₂, which should shift nothing, yet its vacuum step lies 0.26 ± 0.05 V from that of the stack with no layer, for an unknown cause. So the zero of these shifts is unsure by about that much, and those from the blank were mostly more negative than the measured ones.", "threshold_shift_of_all_cells_V": {"mean": -0.536, "standard_error": 0.068, "cells": 127, "mean_from_the_stack_with_no_layer": -0.275}, "r2SCAN": {"vacuum_step_hafnia_less_silica_eV": -0.866, "slab_gap_eV": 3.995, "highest_filled_state_shares": {"O": 0.93, "Si": 0.0, "Hf": 0.06, "Eu": 0.0, "La": 0.01}, "lowest_empty_state_shares": {"O": 0.14, "Si": 0.0, "Hf": 0.35, "Eu": 0.18, "La": 0.32}, "threshold_shift_V": -1.078, "largest_force_left_eV_per_angstrom": 0.39, "dopants": {"Eu": {"effective_coordination_number": 5.0, "oxygen_bond_angstrom": 2.292, "share_of_its_oxygens_on_Si": 0.69, "share_of_its_oxygens_on_Hf": 0.38}, "La": {"effective_coordination_number": 4.4, "oxygen_bond_angstrom": 2.392, "share_of_its_oxygens_on_Si": 0.24, "share_of_its_oxygens_on_Hf": 0.82}}, "Si_O_Si_bridges": 40, "oxygens_on_one_Si": 16, "O_O_bonds": 0}, "structure_from_the_learned_potentials": {"cell_angstrom": [10.5, 10.5, 30.0], "elements": "O O O O O Si Si O Si Si Si Si O O O O O O Si O O O Si O Si Si O Si Si O O O O O O Si O O O O Si O O O O Si Si Si O O O Si Si Si O O O O O O O Si O O O Si O O Si Si O O Hf Hf O Hf Hf O Hf O O O O O Hf O O O O Hf O O Hf Hf Hf Hf Hf O Hf O O Hf Hf O O O O O O O O Hf O O Hf O Hf O O O O O Hf O O Hf O O O O O Hf O O O O Hf O Hf O O O Hf O O O Eu O Eu Eu Eu La O O O La O La O O O O La O", "tags": "11100010101011010011110001001100010111001110101101010011110111000111000021212112221112111112212111112221211122222222222121111112212221112112122211111111111111111111", "positions_angstrom": [[4.239, 0.621, 10.782], [1.472, 8.272, 10.384], [8.374, 0.657, 13.523], [3.056, 2.138, 5.555], [9.836, 2.84, 7.848], [6.588, 8.017, 8.804], [7.608, 6.27, 11.065], [6.633, 6.939, 7.6], [2.904, 8.25, 9.596], [5.746, 5.693, 7.112], [7.54, 3.887, 12.763], [9.728, 3.36, 6.293], [8.704, 0.197, 10.837], [3.876, 1.138, 13.474], [7.892, 8.933, 8.65], [6.711, 0.59, 9.372], [4.562, 0.267, 6.722], [6.863, 2.815, 7.788], [5.04, 8.168, 15.875], [2.508, 2.386, 11.494], [6.411, 0.924, 11.95], [6.614, 7.232, 10.223], [1.737, 2.535, 6.388], [1.404, 1.349, 7.465], [3.181, 6.99, 6.968], [10.372, 5.431, 10.276], [0.522, 5.616, 8.797], [4.098, 9.515, 7.589], [8.055, 1.114, 12.026], [0.288, 2.189, 12.703], [2.936, 9.624, 8.74], [5.341, 8.984, 8.478], [10.031, 4.957, 6.418], [0.45, 4.036, 10.845], [1.696, 6.51, 6.567], [0.91, 2.55, 11.239], [3.745, 8.391, 10.994], [10.348, 8.896, 12.425], [3.284, 7.019, 8.602], [5.412, 4.876, 8.474], [3.232, 1.016, 12.01], [0.507, 1.623, 9.975], [5.674, 9.596, 15.24], [1.871, 3.975, 7.157], [6.38, 3.379, 13.759], [6.883, 3.196, 6.193], [9.905, 7.382, 12.569], [8.737, 1.895, 16.722], [3.531, 8.483, 6.466], [5.745, 0.402, 17.994], [0.426, 2.668, 5.433], [2.29, 8.683, 11.778], [5.512, 3.273, 8.588], [0.095, 1.511, 8.42], [8.759, 5.615, 10.103], [8.292, 7.162, 12.276], [0.195, 6.382, 11.556], [8.181, 2.72, 11.783], [6.562, 4.777, 6.063], [2.1, 10.308, 12.096], [3.412, 7.91, 15.914], [8.216, 10.405, 9.281], [9.449, 0.382, 8.322], [4.343, 6.039, 6.388], [8.344, 2.953, 5.585], [5.703, 1.195, 10.495], [5.555, 2.767, 10.113], [5.669, 6.808, 15.246], [0.892, 5.282, 7.258], [4.426, 1.811, 6.346], [4.299, 2.592, 7.769], [5.72, 2.302, 5.498], [7.424, 1.699, 24.137], [1.573, 0.318, 19.231], [2.171, 0.556, 24.557], [0.406, 8.126, 20.507], [3.924, 1.706, 24.137], [5.574, 8.437, 17.406], [9.514, 7.982, 17.685], [2.168, 5.809, 24.565], [0.421, 2.959, 22.558], [9.171, 8.249, 24.506], [3.394, 5.676, 17.674], [4.676, 2.278, 16.144], [4.909, 5.535, 19.197], [5.676, 0.555, 24.56], [5.884, 9.453, 20.748], [1.84, 5.594, 14.91], [3.575, 0.797, 19.875], [4.208, 2.67, 20.486], [6.142, 2.134, 19.881], [0.419, 5.484, 22.75], [3.919, 6.959, 24.134], [2.525, 7.445, 18.061], [9.172, 9.617, 23.028], [8.108, 5.268, 19.01], [7.514, 8.299, 20.402], [6.7, 6.512, 19.78], [1.564, 7.666, 14.911], [0.28, 9.222, 18.795], [9.169, 5.807, 24.567], [0.421, 1.702, 24.137], [5.673, 9.62, 23.032], [1.864, 9.48, 20.857], [5.671, 5.811, 24.564], [2.881, 9.534, 18.046], [9.148, 9.422, 20.974], [6.39, 4.662, 17.984], [7.424, 0.234, 22.739], [5.671, 2.998, 24.512], [9.172, 2.994, 24.52], [2.17, 9.623, 23.028], [2.168, 8.25, 24.5], [0.42, 8.21, 22.547], [7.422, 6.956, 24.137], [0.42, 0.237, 22.742], [9.171, 4.366, 23.045], [7.431, 2.957, 22.558], [5.668, 8.252, 24.506], [0.8, 7.513, 16.828], [3.922, 8.211, 22.548], [9.733, 2.814, 15.884], [5.937, 2.494, 17.843], [2.423, 3.809, 20.732], [7.868, 9.111, 18.586], [7.164, 9.918, 16.84], [9.182, 7.086, 19.653], [7.426, 8.206, 22.55], [3.92, 5.484, 22.751], [8.935, 5.973, 17.328], [3.925, 0.237, 22.744], [5.671, 4.372, 23.042], [2.173, 2.997, 24.512], [9.119, 4.149, 20.322], [9.109, 0.336, 16.94], [8.324, 8.355, 16.093], [0.42, 6.958, 24.134], [1.376, 6.694, 19.519], [4.639, 9.597, 19.114], [9.17, 0.551, 24.558], [4.239, 3.456, 18.628], [7.423, 5.483, 22.75], [2.168, 4.37, 23.041], [3.923, 2.959, 22.555], [8.756, 4.542, 13.632], [10.138, 6.987, 14.145], [2.72, 1.067, 15.973], [0.175, 1.632, 19.883], [0.377, 3.907, 14.369], [5.891, 1.335, 14.295], [0.071, 0.128, 13.581], [8.407, 1.778, 20.456], [4.135, 7.518, 19.38], [8.211, 2.659, 18.117], [2.305, 7.804, 13.088], [7.904, 6.264, 15.091], [1.388, 9.832, 15.06], [3.719, 4.566, 15.607], [5.279, 4.483, 20.859], [2.128, 2.919, 15.127], [6.863, 5.059, 11.822], [7.179, 1.574, 16.142], [0.972, 3.684, 19.16], [1.83, 1.745, 17.826]]}, "structure_after_r2SCAN": {"cell_angstrom": [10.5, 10.5, 30.0], "elements": "O O O O O Si Si O Si Si Si Si O O O O O O Si O O O Si O Si Si O Si Si O O O O O O Si O O O O Si O O O O Si Si Si O O O Si Si Si O O O O O O O Si O O O Si O O Si Si O O Hf Hf O Hf Hf O Hf O O O O O Hf O O O O Hf O O Hf Hf Hf Hf Hf O Hf O O Hf Hf O O O O O O O O Hf O O Hf O Hf O O O O O Hf O O Hf O O O O O Hf O O O O Hf O Hf O O O Hf O O O Eu O Eu Eu Eu La O O O La O La O O O O La O", "tags": "11100010101011010011110001001100010111001110101101010011110111000111000021212112221112111112212111112221211122222222222121111112212221112112122211111111111111111111", "positions_angstrom": [[4.241, 0.571, 10.718], [1.417, 8.286, 10.34], [8.348, 0.523, 13.47], [3.056, 2.138, 5.555], [9.836, 2.84, 7.848], [6.588, 8.017, 8.804], [7.631, 6.211, 11.085], [6.633, 6.939, 7.6], [2.869, 8.249, 9.593], [5.746, 5.693, 7.112], [7.524, 3.757, 12.774], [9.728, 3.36, 6.293], [8.724, 0.122, 10.802], [3.951, 0.99, 13.427], [7.892, 8.933, 8.65], [6.729, 0.602, 9.316], [4.562, 0.267, 6.722], [6.863, 2.815, 7.788], [5.14, 7.842, 15.808], [2.537, 2.313, 11.502], [6.427, 0.818, 11.874], [6.664, 7.198, 10.22], [1.737, 2.535, 6.388], [1.404, 1.349, 7.465], [3.181, 6.99, 6.968], [10.389, 5.376, 10.27], [0.522, 5.616, 8.797], [4.098, 9.515, 7.589], [8.065, 1.021, 11.979], [0.297, 2.129, 12.676], [2.936, 9.624, 8.74], [5.341, 8.984, 8.478], [10.031, 4.957, 6.418], [0.511, 3.993, 10.826], [1.696, 6.51, 6.567], [0.943, 2.502, 11.231], [3.682, 8.372, 10.999], [10.394, 8.855, 12.449], [3.284, 7.019, 8.602], [5.412, 4.876, 8.474], [3.262, 0.926, 11.985], [0.523, 1.591, 9.966], [5.818, 9.259, 15.226], [1.871, 3.975, 7.157], [6.362, 3.177, 13.734], [6.883, 3.196, 6.193], [9.976, 7.324, 12.564], [8.891, 1.505, 16.752], [3.531, 8.483, 6.466], [5.827, -0.038, 17.972], [0.426, 2.668, 5.433], [2.198, 8.636, 11.777], [5.512, 3.273, 8.588], [0.095, 1.511, 8.42], [8.764, 5.513, 10.131], [8.353, 7.093, 12.285], [0.231, 6.356, 11.505], [8.171, 2.632, 11.749], [6.562, 4.777, 6.063], [2.091, 10.264, 12.113], [3.516, 7.644, 15.854], [8.221, 10.395, 9.255], [9.449, 0.382, 8.322], [4.343, 6.039, 6.388], [8.344, 2.953, 5.585], [5.702, 1.159, 10.448], [5.547, 2.744, 10.108], [5.704, 6.489, 15.1], [0.892, 5.282, 7.258], [4.426, 1.811, 6.346], [4.299, 2.592, 7.769], [5.72, 2.302, 5.498], [7.662, 1.043, 24.076], [1.745, -0.255, 19.266], [2.409, -0.1, 24.495], [0.61, 7.513, 20.449], [4.161, 1.05, 24.075], [5.721, 7.998, 17.342], [9.678, 7.502, 17.646], [2.406, 5.153, 24.503], [0.659, 2.303, 22.496], [9.409, 7.593, 24.444], [3.704, 5.255, 17.495], [4.836, 1.962, 16.092], [5.093, 5.026, 19.152], [5.914, -0.101, 24.498], [6.11, 8.852, 20.694], [2.025, 5.356, 14.768], [3.75, 0.264, 19.892], [4.405, 2.145, 20.446], [6.347, 1.656, 19.771], [0.657, 4.828, 22.688], [4.157, 6.303, 24.073], [2.737, 6.932, 17.988], [9.41, 8.961, 22.966], [8.308, 4.675, 18.84], [7.715, 7.667, 20.358], [6.915, 5.907, 19.682], [1.683, 7.414, 14.888], [0.459, 8.673, 18.78], [9.407, 5.151, 24.506], [0.658, 1.046, 24.076], [5.91, 8.964, 22.97], [2.077, 8.854, 20.806], [5.909, 5.155, 24.502], [3.049, 9.013, 18.08], [9.369, 8.739, 20.928], [6.51, 4.162, 17.895], [7.662, -0.422, 22.678], [5.908, 2.342, 24.45], [9.41, 2.338, 24.458], [2.408, 8.967, 22.966], [2.406, 7.594, 24.439], [0.658, 7.554, 22.486], [7.66, 6.3, 24.075], [0.658, -0.419, 22.68], [9.409, 3.71, 22.983], [7.668, 2.301, 22.497], [5.905, 7.596, 24.445], [0.968, 7.05, 16.786], [4.16, 7.555, 22.487], [9.92, 2.091, 15.687], [6.044, 2.098, 17.782], [2.651, 3.276, 20.767], [7.994, 8.54, 18.56], [7.292, 9.506, 16.908], [9.394, 6.497, 19.535], [7.664, 7.55, 22.488], [4.158, 4.828, 22.69], [9.003, 5.562, 17.151], [4.162, -0.419, 22.682], [5.909, 3.716, 22.98], [2.411, 2.341, 24.45], [9.3, 3.611, 20.269], [9.139, 0.011, 17.292], [8.56, 8.1, 16.057], [0.657, 6.302, 24.072], [1.594, 6.114, 19.411], [4.807, 9.094, 19.118], [9.408, -0.106, 24.496], [4.366, 2.968, 18.615], [7.661, 4.827, 22.689], [2.406, 3.714, 22.979], [4.161, 2.303, 22.493], [8.762, 4.33, 13.676], [10.246, 6.822, 14.096], [2.846, 0.72, 16.011], [0.331, 1.022, 19.932], [0.458, 3.718, 14.406], [6.016, 0.986, 14.288], [0.097, 0.097, 13.743], [8.57, 1.188, 20.389], [4.328, 6.994, 19.321], [8.49, 2.495, 18.009], [2.276, 7.686, 13.039], [7.957, 6.134, 14.978], [1.438, 9.536, 15.123], [3.941, 4.247, 15.35], [5.489, 3.919, 20.798], [2.208, 2.633, 15.173], [6.894, 5.012, 11.893], [7.339, 1.179, 16.18], [1.115, 3.122, 19.266], [1.955, 1.245, 17.914]]}, "run_times": ["melt and quench of 2 cells with the learned potential PET-MAD, 64 runs (164 atoms): 2,066 to 4,894 s each on 4 vCPUs (AMD EPYC, Intel Xeon).", "r²SCAN relaxation in VASP, 127 runs (164 atoms): 2,316 to 6,812 s each on 16 vCPUs (AMD EPYC, Intel Xeon).", "HSE06 single point in VASP, 4 runs (164 atoms): 1,960 to 2,099 s each on 16 vCPUs (AMD EPYC)."]}